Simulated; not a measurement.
{"material": "amorphous Ge₀.₆B₀.₄O₁.₈ on GaN", "family": "amorphous insulators on GaN and silicon carbide", "design": {"channel": "GaN", "host": "Ge", "guest": "B", "share": 0.4, "nitrogen": 0}, "what": "one periodic stack of amorphous Ge₀.₆B₀.₄O₁.₈ and GaN(0001), with two interfaces", "formula": "Ga120B18Ge27H18N120O90", "method": "Quenched from the melt with the learned potential PET-MAD, and partly relaxed in r²SCAN with the channel's inner planes held. The barriers use this stack's line-up, HSE06 edges for the channel, and dielectric-dependent PBE0 edges for the vibrating glass. The channel is two mirrored halves, whose backs are capped with hydrogen and face each other across a gap.", "check_against_measurements": {"summary": "Barriers for holes were compared with 18 photoemission values from three groups, mostly of simple oxides on GaN. A change of insulator within one group's values was 0.63 eV off, against 1.03 eV for predicting no change, but among the metal oxides alone it was hardly better than predicting no change. Barriers for electrons failed the same check (1.6 eV off, no better than no change), and oxynitrides, the interface's own dipole and the other properties are unchecked.", "properties": {"barrier for holes": {"bar": "missed, with an error in a change of 0.63 eV, where 0.5 was allowed and predicting no change gives 1.03", "least_change_taken_as_resolved": "0.65 eV"}}, "failed": {"barrier for electrons": "an error in a change of 1.63 eV, against a bar of 0.50 and 1.60 for predicting no change"}}, "known_limit": "Against 12 measured cases on GaN and SiC, ten of this method's conduction edges were within about 0.8 eV, as often high as low. MgO's was about 3 eV too low, and that of an oxide of Al and Ti 1.5 eV too high. So a change in the barrier for electrons between insulators was no better than predicting none.", "caveats": ["By our own rule, a cell is partly crystallised if its cations' strongest Bragg peak is over half a perfect crystal's. Glassy ones have 0.15 to 0.4 of it, and some lie between.", "The hybrid's gaps of these glasses can miss those of real films by about 2 eV either way. Silica's is 9.9 eV against a measured 8.9 (Afanas'ev and Stesmans, 2000), and MgO's barriers on GaN are 2.3 eV for holes and 0.1 for electrons, against a measured 1.2 and 2.8 (Supardan and colleagues, 2019)."], "quench_ps": 13.8, "partly_crystallised": false, "strongest_bragg_peak_of_the_cations": 0.168, "barriers_ev": {"electrons": 1.21, "holes": 3.483}, "r2scan_gap_at_one_k_point_ev": 2.342, "largest_force_left_ev_angstrom": 0.088, "structure_from_learned_potential": {"lattice_angstrom": [[9.567, 5.524, 0.0], [-9.567, 5.524, 0.0], [0.0, 0.0, 48.891]], "sites_fractional": [["Ga", 0.0087, 0.5076, 0.5745], ["Ga", 0.1739, 0.8423, 0.5744], ["Ga", 0.004, 0.0009, 0.5733], ["Ga", 0.175, 0.3369, 0.5746], ["Ga", 0.3255, 0.6614, 0.5722], ["Ga", 0.3405, 0.1691, 0.5745], ["Ga", 0.5059, 0.5016, 0.5733], ["Ga", 0.6662, 0.8387, 0.5741], ["Ga", 0.5138, 0.9977, 0.5741], ["Ga", 0.6736, 0.3368, 0.5722], ["Ga", 0.8386, 0.6681, 0.5732], ["Ga", 0.8316, 0.162, 0.5759], ["N", 0.166, 0.6748, 0.5596], ["N", 0.3458, 0.004, 0.5618], ["N", 0.1732, 0.167, 0.5607], ["N", 0.3395, 0.5002, 0.5606], ["N", 0.4935, 0.8246, 0.56], ["N", 0.5051, 0.3366, 0.5602], ["N", 0.6716, 0.6708, 0.5615], ["N", 0.8384, 0.001, 0.5601], ["N", 0.6722, 0.1701, 0.5603], ["N", 0.8404, 0.5025, 0.5603], ["N", 0.0048, 0.8359, 0.561], ["N", 0.0046, 0.3364, 0.5622], ["Ga", 0.1658, 0.6678, 0.5204], ["Ga", 0.3353, 0.0005, 0.5215], ["Ga", 0.1675, 0.1666, 0.5211], ["Ga", 0.3339, 0.4994, 0.5208], ["Ga", 0.499, 0.8323, 0.5205], ["Ga", 0.5001, 0.3334, 0.5207], ["Ga", 0.6673, 0.6675, 0.5212], ["Ga", 0.8342, 0.0006, 0.5209], ["Ga", 0.6677, 0.1669, 0.5208], ["Ga", 0.8348, 0.5004, 0.5207], ["Ga", 0.0009, 0.834, 0.521], ["Ga", 0.0003, 0.3336, 0.5218], ["N", 0.0, 0.5, 0.5077], ["N", 0.1667, 0.8333, 0.5077], ["N", 0.0, 0.0, 0.5077], ["N", 0.1667, 0.3333, 0.5077], ["N", 0.3333, 0.6667, 0.5077], ["N", 0.3333, 0.1667, 0.5077], ["N", 0.5, 0.5, 0.5077], ["N", 0.6667, 0.8333, 0.5077], ["N", 0.5, 0.0, 0.5077], ["N", 0.6667, 0.3333, 0.5077], ["N", 0.8333, 0.6667, 0.5077], ["N", 0.8333, 0.1667, 0.5077], ["Ga", 0.0, 0.5, 0.4676], ["Ga", 0.1667, 0.8333, 0.4676], ["Ga", 0.0, 0.0, 0.4676], ["Ga", 0.1667, 0.3333, 0.4676], ["Ga", 0.3333, 0.6667, 0.4676], ["Ga", 0.3333, 0.1667, 0.4676], ["Ga", 0.5, 0.5, 0.4676], ["Ga", 0.6667, 0.8333, 0.4676], ["Ga", 0.5, 0.0, 0.4676], ["Ga", 0.6667, 0.3333, 0.4676], ["Ga", 0.8333, 0.6667, 0.4676], ["Ga", 0.8333, 0.1667, 0.4676], ["N", 0.1667, 0.6667, 0.4545], ["N", 0.3333, 1.0, 0.4545], ["N", 0.1667, 0.1667, 0.4545], ["N", 0.3333, 0.5, 0.4545], ["N", 0.5, 0.8333, 0.4545], ["N", 0.5, 0.3333, 0.4545], ["N", 0.6667, 0.6667, 0.4545], ["N", 0.8333, 1.0, 0.4545], ["N", 0.6667, 0.1667, 0.4545], ["N", 0.8333, 0.5, 0.4545], ["N", 0.0, 0.8333, 0.4545], ["N", 1.0, 0.3333, 0.4545], ["Ga", 0.1667, 0.6667, 0.4145], ["Ga", 0.3333, 1.0, 0.4145], ["Ga", 0.1667, 0.1667, 0.4145], ["Ga", 0.3333, 0.5, 0.4145], ["Ga", 0.5, 0.8333, 0.4145], ["Ga", 0.5, 0.3333, 0.4145], ["Ga", 0.6667, 0.6667, 0.4145], ["Ga", 0.8333, 1.0, 0.4145], ["Ga", 0.6667, 0.1667, 0.4145], ["Ga", 0.8333, 0.5, 0.4145], ["Ga", 0.0, 0.8333, 0.4145], ["Ga", 1.0, 0.3333, 0.4145], ["N", 0.0, 0.5, 0.4014], ["N", 0.1667, 0.8333, 0.4014], ["N", 0.0, 0.0, 0.4014], ["N", 0.1667, 0.3333, 0.4014], ["N", 0.3333, 0.6667, 0.4014], ["N", 0.3333, 0.1667, 0.4014], ["N", 0.5, 0.5, 0.4014], ["N", 0.6667, 0.8333, 0.4014], ["N", 0.5, 0.0, 0.4014], ["N", 0.6667, 0.3333, 0.4014], ["N", 0.8333, 0.6667, 0.4014], ["N", 0.8333, 0.1667, 0.4014], ["Ga", 0.0, 0.5, 0.3614], ["Ga", 0.1667, 0.8333, 0.3614], ["Ga", 0.0, 0.0, 0.3614], ["Ga", 0.1667, 0.3333, 0.3614], ["Ga", 0.3333, 0.6667, 0.3614], ["Ga", 0.3333, 0.1667, 0.3614], ["Ga", 0.5, 0.5, 0.3614], ["Ga", 0.6667, 0.8333, 0.3614], ["Ga", 0.5, 0.0, 0.3614], ["Ga", 0.6667, 0.3333, 0.3614], ["Ga", 0.8333, 0.6667, 0.3614], ["Ga", 0.8333, 0.1667, 0.3614], ["N", 0.1667, 0.6667, 0.3483], ["N", 0.3333, 1.0, 0.3483], ["N", 0.1667, 0.1667, 0.3483], ["N", 0.3333, 0.5, 0.3483], ["N", 0.5, 0.8333, 0.3483], ["N", 0.5, 0.3333, 0.3483], ["N", 0.6667, 0.6667, 0.3483], ["N", 0.8333, 1.0, 0.3483], ["N", 0.6667, 0.1667, 0.3483], ["N", 0.8333, 0.5, 0.3483], ["N", 0.0, 0.8333, 0.3483], ["N", 1.0, 0.3333, 0.3483], ["H", 0.3333, 1.0, 0.3274], ["H", 0.1667, 0.1667, 0.3274], ["H", 0.3333, 0.5, 0.3274], ["H", 0.5, 0.8333, 0.3274], ["H", 0.6667, 0.6667, 0.3274], ["H", 0.6667, 0.1667, 0.3274], ["H", 0.8333, 0.5, 0.3274], ["H", 0.0, 0.8333, 0.3274], ["H", 1.0, 0.3333, 0.3274], ["Ga", 0.0001, 0.4953, 0.999], ["Ga", 0.1752, 0.8298, 0.9993], ["Ga", 0.0106, 0.0012, 0.9977], ["Ga", 0.167, 0.3307, 0.0013], ["Ga", 0.3344, 0.6649, 0.0009], ["Ga", 0.3354, 0.1656, 0.0009], ["Ga", 0.4991, 0.4976, 0.0008], ["Ga", 0.6681, 0.8332, 0.002], ["Ga", 0.5036, 0.9997, 0.0001], ["Ga", 0.6669, 0.3297, 0.9988], ["Ga", 0.8318, 0.6656, 0.0012], ["Ga", 0.8292, 0.1606, 0.0001], ["N", 0.1655, 0.6611, 0.0136], ["N", 0.3363, 0.9987, 0.0132], ["N", 0.1689, 0.166, 0.0137], ["N", 0.3344, 0.4995, 0.0137], ["N", 0.4989, 0.8305, 0.0139], ["N", 0.5021, 0.3324, 0.0126], ["N", 0.668, 0.6643, 0.015], ["N", 0.8415, 0.9973, 0.0126], ["N", 0.6667, 0.1668, 0.014], ["N", 0.8345, 0.4989, 0.0117], ["N", 0.0051, 0.8307, 0.0112], ["N", 0.9965, 0.3278, 0.013], ["Ga", 0.1662, 0.6659, 0.053], ["Ga", 0.334, 0.9997, 0.0529], ["Ga", 0.1666, 0.1662, 0.0531], ["Ga", 0.3338, 0.5004, 0.0533], ["Ga", 0.4995, 0.833, 0.0533], ["Ga", 0.5007, 0.3333, 0.0527], ["Ga", 0.6668, 0.6663, 0.0538], ["Ga", 0.8354, 0.0, 0.0526], ["Ga", 0.6667, 0.1668, 0.0531], ["Ga", 0.8335, 0.4994, 0.0524], ["Ga", 0.0011, 0.8336, 0.0522], ["Ga", 0.9991, 0.3325, 0.0528], ["N", 0.0, 0.5, 0.0662], ["N", 0.1667, 0.8333, 0.0662], ["N", 0.0, 0.0, 0.0662], ["N", 0.1667, 0.3333, 0.0662], ["N", 0.3333, 0.6667, 0.0662], ["N", 0.3333, 0.1667, 0.0662], ["N", 0.5, 0.5, 0.0662], ["N", 0.6667, 0.8333, 0.0662], ["N", 0.5, 0.0, 0.0662], ["N", 0.6667, 0.3333, 0.0662], ["N", 0.8333, 0.6667, 0.0662], ["N", 0.8333, 0.1667, 0.0662], ["Ga", 0.0, 0.5, 0.1062], ["Ga", 0.1667, 0.8333, 0.1062], ["Ga", 0.0, 0.0, 0.1062], ["Ga", 0.1667, 0.3333, 0.1062], ["Ga", 0.3333, 0.6667, 0.1062], ["Ga", 0.3333, 0.1667, 0.1062], ["Ga", 0.5, 0.5, 0.1062], ["Ga", 0.6667, 0.8333, 0.1062], ["Ga", 0.5, 0.0, 0.1062], ["Ga", 0.6667, 0.3333, 0.1062], ["Ga", 0.8333, 0.6667, 0.1062], ["Ga", 0.8333, 0.1667, 0.1062], ["N", 0.1667, 0.6667, 0.1193], ["N", 0.3333, 1.0, 0.1193], ["N", 0.1667, 0.1667, 0.1193], ["N", 0.3333, 0.5, 0.1193], ["N", 0.5, 0.8333, 0.1193], ["N", 0.5, 0.3333, 0.1193], ["N", 0.6667, 0.6667, 0.1193], ["N", 0.8333, 1.0, 0.1193], ["N", 0.6667, 0.1667, 0.1193], ["N", 0.8333, 0.5, 0.1193], ["N", 0.0, 0.8333, 0.1193], ["N", 1.0, 0.3333, 0.1193], ["Ga", 0.1667, 0.6667, 0.1594], ["Ga", 0.3333, 1.0, 0.1594], ["Ga", 0.1667, 0.1667, 0.1594], ["Ga", 0.3333, 0.5, 0.1594], ["Ga", 0.5, 0.8333, 0.1594], ["Ga", 0.5, 0.3333, 0.1594], ["Ga", 0.6667, 0.6667, 0.1594], ["Ga", 0.8333, 1.0, 0.1594], ["Ga", 0.6667, 0.1667, 0.1594], ["Ga", 0.8333, 0.5, 0.1594], ["Ga", 0.0, 0.8333, 0.1594], ["Ga", 1.0, 0.3333, 0.1594], ["N", 0.0, 0.5, 0.1725], ["N", 0.1667, 0.8333, 0.1725], ["N", 0.0, 0.0, 0.1725], ["N", 0.1667, 0.3333, 0.1725], ["N", 0.3333, 0.6667, 0.1725], ["N", 0.3333, 0.1667, 0.1725], ["N", 0.5, 0.5, 0.1725], ["N", 0.6667, 0.8333, 0.1725], ["N", 0.5, 0.0, 0.1725], ["N", 0.6667, 0.3333, 0.1725], ["N", 0.8333, 0.6667, 0.1725], ["N", 0.8333, 0.1667, 0.1725], ["Ga", 0.0, 0.5, 0.2125], ["Ga", 0.1667, 0.8333, 0.2125], ["Ga", 0.0, 0.0, 0.2125], ["Ga", 0.1667, 0.3333, 0.2125], ["Ga", 0.3333, 0.6667, 0.2125], ["Ga", 0.3333, 0.1667, 0.2125], ["Ga", 0.5, 0.5, 0.2125], ["Ga", 0.6667, 0.8333, 0.2125], ["Ga", 0.5, 0.0, 0.2125], ["Ga", 0.6667, 0.3333, 0.2125], ["Ga", 0.8333, 0.6667, 0.2125], ["Ga", 0.8333, 0.1667, 0.2125], ["N", 0.1667, 0.6667, 0.2256], ["N", 0.3333, 1.0, 0.2256], ["N", 0.1667, 0.1667, 0.2256], ["N", 0.3333, 0.5, 0.2256], ["N", 0.5, 0.8333, 0.2256], ["N", 0.5, 0.3333, 0.2256], ["N", 0.6667, 0.6667, 0.2256], ["N", 0.8333, 1.0, 0.2256], ["N", 0.6667, 0.1667, 0.2256], ["N", 0.8333, 0.5, 0.2256], ["N", 0.0, 0.8333, 0.2256], ["N", 1.0, 0.3333, 0.2256], ["H", 0.3333, 1.0, 0.2464], ["H", 0.1667, 0.1667, 0.2464], ["H", 0.3333, 0.5, 0.2464], ["H", 0.5, 0.8333, 0.2464], ["H", 0.6667, 0.6667, 0.2464], ["H", 0.6667, 0.1667, 0.2464], ["H", 0.8333, 0.5, 0.2464], ["H", 0.0, 0.8333, 0.2464], ["H", 1.0, 0.3333, 0.2464], ["O", 0.6622, 0.9959, 0.9254], ["Ge", 0.6688, 0.3374, 0.9275], ["Ge", 0.5482, 0.623, 0.6369], ["O", 0.1051, 0.2641, 0.8822], ["O", 0.1097, 0.2615, 0.7215], ["O", 0.6769, 0.3189, 0.9618], ["O", 0.2273, 0.6854, 0.7539], ["O", 0.2728, 0.2769, 0.8305], ["O", 0.7083, 0.3795, 0.8009], ["O", 0.9862, 0.0085, 0.6109], ["O", 0.778, 0.6717, 0.9628], ["O", 0.434, 0.8956, 0.6207], ["Ge", 0.0588, 0.8514, 0.7363], ["O", 0.6728, 0.0619, 0.651], ["Ge", 0.042, 0.1717, 0.6242], ["O", 0.5272, 0.5367, 0.9638], ["O", 0.2212, 0.0517, 0.9215], ["Ge", 0.5639, 0.5571, 0.8436], ["O", 0.2275, 0.8308, 0.9632], ["Ge", 0.3256, 0.8494, 0.8908], ["B", 0.9066, 0.6097, 0.6262], ["O", 0.4629, 0.7487, 0.7555], ["O", 0.0706, 0.0093, 0.9611], ["Ge", 0.5416, 0.0707, 0.7276], ["O", 0.3966, 0.8969, 0.7314], ["Ge", 0.8215, 0.6665, 0.9279], ["O", 0.1819, 0.3497, 0.9644], ["B", 0.5879, 0.7801, 0.7441], ["Ge", 0.1456, 0.5776, 0.6332], ["Ge", 0.3832, 0.1473, 0.8999], ["O", 0.6324, 0.1597, 0.6975], ["Ge", 0.7834, 0.6131, 0.6762], ["Ge", 0.7853, 0.1398, 0.9078], ["O", 0.4621, 0.6404, 0.8428], ["O", 0.4055, 0.3652, 0.7298], ["B", 0.8389, 0.9105, 0.7597], ["O", 0.3472, 0.1738, 0.7758], ["O", 0.9768, 0.1644, 0.6576], ["O", 0.5873, 0.754, 0.7163], ["O", 0.1285, 0.03, 0.7961], ["O", 0.2074, 0.7239, 0.654], ["Ge", 0.2848, 0.0532, 0.6934], ["O", 0.3742, 0.1781, 0.6118], ["O", 0.987, 0.5507, 0.6152], ["O", 0.7404, 0.4679, 0.6974], ["O", 0.694, 0.656, 0.8679], ["O", 0.719, 0.7308, 0.9142], ["O", 0.8964, 0.0363, 0.7729], ["B", 0.3457, 0.2778, 0.8532], ["O", 0.8215, 0.0187, 0.7009], ["O", 0.6684, 0.9975, 0.598], ["O", 0.6738, 0.0276, 0.7354], ["B", 0.6576, 0.0277, 0.9529], ["O", 0.294, 0.7623, 0.9215], ["O", 0.9851, 0.6706, 0.7334], ["Ge", 0.1141, 0.1536, 0.8157], ["B", 0.3636, 0.7771, 0.7463], ["O", 0.1741, 0.8547, 0.8798], ["O", 0.5408, 0.2906, 0.6592], ["Ge", 0.9749, 0.0925, 0.8728], ["O", 0.2198, 0.5688, 0.6028], ["O", 0.8848, 0.232, 0.7245], ["O", 0.3723, 0.7684, 0.8658], ["Ge", 0.5245, 0.3188, 0.6245], ["O", 0.9224, 0.8793, 0.7444], ["B", 0.6371, 0.6667, 0.9625], ["O", 0.1933, 0.3072, 0.6116], ["B", 0.6369, 0.4501, 0.7949], ["O", 0.7852, 0.1112, 0.9646], ["O", 0.6307, 0.812, 0.6591], ["O", 0.7208, 0.2533, 0.904], ["O", 0.8316, 0.7759, 0.6901], ["O", 0.5294, 0.9828, 0.9639], ["O", 0.3248, 0.1542, 0.9636], ["O", 0.1439, 0.4575, 0.6572], ["B", 0.2815, 0.4985, 0.6632], ["O", 0.0131, 0.4886, 0.9613], ["O", 0.5472, 0.7368, 0.8875], ["O", 0.6991, 0.8189, 0.7611], ["B", 0.0777, 0.3201, 0.9051], ["Ge", 0.8419, 0.199, 0.6477], ["B", 0.2243, 0.049, 0.7766], ["Ge", 0.153, 0.4732, 0.9491], ["O", 0.8377, 0.6539, 0.6107], ["O", 0.9101, 0.6181, 0.6541], ["O", 0.6241, 0.5642, 0.6602], ["O", 0.4712, 0.3917, 0.8589], ["O", 0.7771, 0.5061, 0.9153], ["O", 0.4996, 0.2968, 0.9161], ["Ge", 0.6826, 0.3105, 0.6789], ["Ge", 0.0842, 0.9029, 0.9025], ["O", 0.1746, 0.8717, 0.6117], ["O", 0.6756, 0.3381, 0.6097], ["O", 0.0307, 0.235, 0.7995], ["O", 0.9705, 0.9571, 0.8923], ["O", 0.2515, 0.1851, 0.6838], ["Ge", 0.599, 0.9114, 0.6302], ["Ge", 0.0584, 0.5686, 0.7429], ["O", 0.0006, 0.7669, 0.9252], ["O", 0.7993, 0.1797, 0.7857], ["O", 0.2947, 0.6507, 0.9615], ["O", 0.1294, 0.9102, 0.7039], ["B", 0.4615, 0.7147, 0.8655], ["B", 0.2754, 0.7599, 0.9492], ["Ge", 0.2717, 0.3173, 0.7062], ["O", 0.9361, 0.4514, 0.7666], ["O", 0.3461, 0.0057, 0.665], ["B", 0.2022, 0.0737, 0.9517], ["O", 0.8119, 0.0797, 0.8761], ["O", 0.4111, 0.1307, 0.7211], ["O", 0.6111, 0.2275, 0.7525], ["B", 0.026, 0.3195, 0.7212], ["O", 0.5902, 0.7547, 0.6114], ["O", 0.3249, 0.4629, 0.686], ["B", 0.6539, 0.7073, 0.8895], ["Ge", 0.7714, 0.3138, 0.7753], ["O", 0.6437, 0.7897, 0.9656], ["O", 0.1964, 0.9411, 0.7594], ["O", 0.9081, 0.2258, 0.6129], ["B", 0.793, 0.0924, 0.7199], ["O", 0.5135, 0.4766, 0.613], ["O", 0.4426, 0.0302, 0.8942], ["O", 0.574, 0.4358, 0.7702], ["O", 0.3811, 0.5899, 0.6454], ["O", 0.8366, 0.3389, 0.662], ["B", 0.9068, 0.1504, 0.7857], ["Ge", 0.7159, 0.8421, 0.6919], ["Ge", 0.2868, 0.8872, 0.6377], ["O", 0.6361, 0.5437, 0.8134], ["O", 0.9584, 0.2444, 0.9201], ["Ge", 0.4685, 0.2814, 0.7512], ["O", 0.299, 0.1635, 0.8706], ["O", 0.1726, 0.4523, 0.9138], ["O", 0.9946, 0.0469, 0.8402], ["O", 0.0784, 0.461, 0.7192]]}, "structure_after_r2scan": {"lattice_angstrom": [[9.567, 5.524, 0.0], [-9.567, 5.524, 0.0], [0.0, 0.0, 48.891]], "sites_fractional": [["Ga", 0.0093, 0.5084, 0.5746], ["Ga", 0.1714, 0.8425, 0.5741], ["Ga", 0.0006, 0.001, 0.5736], ["Ga", 0.1713, 0.335, 0.5745], ["Ga", 0.3208, 0.6605, 0.5723], ["Ga", 0.3375, 0.1683, 0.5739], ["Ga", 0.5035, 0.502, 0.5729], ["Ga", 0.6622, 0.8381, 0.5743], ["Ga", 0.5119, 0.9989, 0.5737], ["Ga", 0.672, 0.3375, 0.5721], ["Ga", 0.8359, 0.6682, 0.5735], ["Ga", 0.828, 0.1628, 0.5756], ["N", 0.1641, 0.6761, 0.5591], ["N", 0.3436, 0.0038, 0.5617], ["N", 0.1702, 0.1663, 0.5607], ["N", 0.3361, 0.5003, 0.561], ["N", 0.4902, 0.824, 0.5602], ["N", 0.503, 0.337, 0.5601], ["N", 0.6692, 0.6711, 0.5615], ["N", 0.8343, 0.0008, 0.5605], ["N", 0.67, 0.171, 0.56], ["N", 0.8397, 0.5034, 0.5606], ["N", 0.002, 0.8363, 0.5611], ["N", 0.0022, 0.3358, 0.5621], ["Ga", 0.1656, 0.6679, 0.5201], ["Ga", 0.3349, 0.0004, 0.5213], ["Ga", 0.167, 0.1665, 0.521], ["Ga", 0.3335, 0.4995, 0.5207], ["Ga", 0.4986, 0.832, 0.5205], ["Ga", 0.5, 0.3335, 0.5205], ["Ga", 0.6673, 0.6677, 0.5211], ["Ga", 0.8337, 0.0006, 0.5209], ["Ga", 0.6677, 0.1672, 0.5205], ["Ga", 0.8349, 0.5007, 0.5208], ["Ga", 0.0005, 0.834, 0.5211], ["Ga", 1.0, 0.3336, 0.5217], ["N", 0.0, 0.5, 0.5077], ["N", 0.1667, 0.8333, 0.5077], ["N", 0.0, 0.0, 0.5077], ["N", 0.1667, 0.3333, 0.5077], ["N", 0.3333, 0.6667, 0.5077], ["N", 0.3333, 0.1667, 0.5077], ["N", 0.5, 0.5, 0.5077], ["N", 0.6667, 0.8333, 0.5077], ["N", 0.5, 0.0, 0.5077], ["N", 0.6667, 0.3333, 0.5077], ["N", 0.8333, 0.6667, 0.5077], ["N", 0.8333, 0.1667, 0.5077], ["Ga", 0.0, 0.5, 0.4676], ["Ga", 0.1667, 0.8333, 0.4676], ["Ga", 0.0, 0.0, 0.4676], ["Ga", 0.1667, 0.3333, 0.4676], ["Ga", 0.3333, 0.6667, 0.4676], ["Ga", 0.3333, 0.1667, 0.4676], ["Ga", 0.5, 0.5, 0.4676], ["Ga", 0.6667, 0.8333, 0.4676], ["Ga", 0.5, 0.0, 0.4676], ["Ga", 0.6667, 0.3333, 0.4676], ["Ga", 0.8333, 0.6667, 0.4676], ["Ga", 0.8333, 0.1667, 0.4676], ["N", 0.1667, 0.6667, 0.4545], ["N", 0.3333, 1.0, 0.4545], ["N", 0.1667, 0.1667, 0.4545], ["N", 0.3333, 0.5, 0.4545], ["N", 0.5, 0.8333, 0.4545], ["N", 0.5, 0.3333, 0.4545], ["N", 0.6667, 0.6667, 0.4545], ["N", 0.8333, 1.0, 0.4545], ["N", 0.6667, 0.1667, 0.4545], ["N", 0.8333, 0.5, 0.4545], ["N", 0.0, 0.8333, 0.4545], ["N", 1.0, 0.3333, 0.4545], ["Ga", 0.1667, 0.6667, 0.4145], ["Ga", 0.3333, 1.0, 0.4145], ["Ga", 0.1667, 0.1667, 0.4145], ["Ga", 0.3333, 0.5, 0.4145], ["Ga", 0.5, 0.8333, 0.4145], ["Ga", 0.5, 0.3333, 0.4145], ["Ga", 0.6667, 0.6667, 0.4145], ["Ga", 0.8333, 1.0, 0.4145], ["Ga", 0.6667, 0.1667, 0.4145], ["Ga", 0.8333, 0.5, 0.4145], ["Ga", 0.0, 0.8333, 0.4145], ["Ga", 1.0, 0.3333, 0.4145], ["N", 0.0, 0.5, 0.4014], ["N", 0.1667, 0.8333, 0.4014], ["N", 0.0, 0.0, 0.4014], ["N", 0.1667, 0.3333, 0.4014], ["N", 0.3333, 0.6667, 0.4014], ["N", 0.3333, 0.1667, 0.4014], ["N", 0.5, 0.5, 0.4014], ["N", 0.6667, 0.8333, 0.4014], ["N", 0.5, 0.0, 0.4014], ["N", 0.6667, 0.3333, 0.4014], ["N", 0.8333, 0.6667, 0.4014], ["N", 0.8333, 0.1667, 0.4014], ["Ga", 0.0, 0.5, 0.3614], ["Ga", 0.1667, 0.8333, 0.3614], ["Ga", 0.0, 0.0, 0.3614], ["Ga", 0.1667, 0.3333, 0.3614], ["Ga", 0.3333, 0.6667, 0.3614], ["Ga", 0.3333, 0.1667, 0.3614], ["Ga", 0.5, 0.5, 0.3614], ["Ga", 0.6667, 0.8333, 0.3614], ["Ga", 0.5, 0.0, 0.3614], ["Ga", 0.6667, 0.3333, 0.3614], ["Ga", 0.8333, 0.6667, 0.3614], ["Ga", 0.8333, 0.1667, 0.3614], ["N", 0.1667, 0.6667, 0.3483], ["N", 0.3333, 1.0, 0.3483], ["N", 0.1667, 0.1667, 0.3483], ["N", 0.3333, 0.5, 0.3483], ["N", 0.5, 0.8333, 0.3483], ["N", 0.5, 0.3333, 0.3483], ["N", 0.6667, 0.6667, 0.3483], ["N", 0.8333, 1.0, 0.3483], ["N", 0.6667, 0.1667, 0.3483], ["N", 0.8333, 0.5, 0.3483], ["N", 0.0, 0.8333, 0.3483], ["N", 1.0, 0.3333, 0.3483], ["H", 0.3333, 1.0, 0.3274], ["H", 0.1667, 0.1667, 0.3274], ["H", 0.3333, 0.5, 0.3274], ["H", 0.5, 0.8333, 0.3274], ["H", 0.6667, 0.6667, 0.3274], ["H", 0.6667, 0.1667, 0.3274], ["H", 0.8333, 0.5, 0.3274], ["H", 0.0, 0.8333, 0.3274], ["H", 1.0, 0.3333, 0.3274], ["Ga", 0.9969, 0.4952, 0.9992], ["Ga", 0.1713, 0.8294, 0.9994], ["Ga", 0.0061, 0.0009, 0.998], ["Ga", 0.1638, 0.3307, 0.0012], ["Ga", 0.3313, 0.665, 0.0007], ["Ga", 0.3315, 0.1646, 0.0004], ["Ga", 0.4959, 0.4974, 0.0009], ["Ga", 0.6648, 0.833, 0.0023], ["Ga", 0.4995, 0.9992, 0.0005], ["Ga", 0.6629, 0.3292, 0.9988], ["Ga", 0.8287, 0.6658, 0.0011], ["Ga", 0.8249, 0.1596, 0.9998], ["N", 0.1631, 0.6611, 0.0136], ["N", 0.3325, 0.9985, 0.0132], ["N", 0.1659, 0.166, 0.0136], ["N", 0.3314, 0.4998, 0.0136], ["N", 0.496, 0.8301, 0.0141], ["N", 0.4982, 0.3317, 0.0125], ["N", 0.6652, 0.664, 0.0151], ["N", 0.838, 0.9975, 0.0126], ["N", 0.6635, 0.1668, 0.014], ["N", 0.8309, 0.4986, 0.0115], ["N", 0.0018, 0.8307, 0.0112], ["N", 0.993, 0.3269, 0.0128], ["Ga", 0.1661, 0.666, 0.0531], ["Ga", 0.3336, 0.9999, 0.0529], ["Ga", 0.1664, 0.1665, 0.0531], ["Ga", 0.3333, 0.5005, 0.0533], ["Ga", 0.499, 0.8328, 0.0535], ["Ga", 0.5, 0.3331, 0.0527], ["Ga", 0.6664, 0.6662, 0.054], ["Ga", 0.835, 0.0003, 0.0527], ["Ga", 0.6663, 0.1669, 0.0532], ["Ga", 0.833, 0.4994, 0.0524], ["Ga", 0.0007, 0.8335, 0.0523], ["Ga", 0.9986, 0.3323, 0.0527], ["N", 0.0, 0.5, 0.0662], ["N", 0.1667, 0.8333, 0.0662], ["N", 0.0, 0.0, 0.0662], ["N", 0.1667, 0.3333, 0.0662], ["N", 0.3333, 0.6667, 0.0662], ["N", 0.3333, 0.1667, 0.0662], ["N", 0.5, 0.5, 0.0662], ["N", 0.6667, 0.8333, 0.0662], ["N", 0.5, 0.0, 0.0662], ["N", 0.6667, 0.3333, 0.0662], ["N", 0.8333, 0.6667, 0.0662], ["N", 0.8333, 0.1667, 0.0662], ["Ga", 0.0, 0.5, 0.1062], ["Ga", 0.1667, 0.8333, 0.1062], ["Ga", 0.0, 0.0, 0.1062], ["Ga", 0.1667, 0.3333, 0.1062], ["Ga", 0.3333, 0.6667, 0.1062], ["Ga", 0.3333, 0.1667, 0.1062], ["Ga", 0.5, 0.5, 0.1062], ["Ga", 0.6667, 0.8333, 0.1062], ["Ga", 0.5, 0.0, 0.1062], ["Ga", 0.6667, 0.3333, 0.1062], ["Ga", 0.8333, 0.6667, 0.1062], ["Ga", 0.8333, 0.1667, 0.1062], ["N", 0.1667, 0.6667, 0.1193], ["N", 0.3333, 1.0, 0.1193], ["N", 0.1667, 0.1667, 0.1193], ["N", 0.3333, 0.5, 0.1193], ["N", 0.5, 0.8333, 0.1193], ["N", 0.5, 0.3333, 0.1193], ["N", 0.6667, 0.6667, 0.1193], ["N", 0.8333, 1.0, 0.1193], ["N", 0.6667, 0.1667, 0.1193], ["N", 0.8333, 0.5, 0.1193], ["N", 0.0, 0.8333, 0.1193], ["N", 1.0, 0.3333, 0.1193], ["Ga", 0.1667, 0.6667, 0.1594], ["Ga", 0.3333, 1.0, 0.1594], ["Ga", 0.1667, 0.1667, 0.1594], ["Ga", 0.3333, 0.5, 0.1594], ["Ga", 0.5, 0.8333, 0.1594], ["Ga", 0.5, 0.3333, 0.1594], ["Ga", 0.6667, 0.6667, 0.1594], ["Ga", 0.8333, 1.0, 0.1594], ["Ga", 0.6667, 0.1667, 0.1594], ["Ga", 0.8333, 0.5, 0.1594], ["Ga", 0.0, 0.8333, 0.1594], ["Ga", 1.0, 0.3333, 0.1594], ["N", 0.0, 0.5, 0.1725], ["N", 0.1667, 0.8333, 0.1725], ["N", 0.0, 0.0, 0.1725], ["N", 0.1667, 0.3333, 0.1725], ["N", 0.3333, 0.6667, 0.1725], ["N", 0.3333, 0.1667, 0.1725], ["N", 0.5, 0.5, 0.1725], ["N", 0.6667, 0.8333, 0.1725], ["N", 0.5, 0.0, 0.1725], ["N", 0.6667, 0.3333, 0.1725], ["N", 0.8333, 0.6667, 0.1725], ["N", 0.8333, 0.1667, 0.1725], ["Ga", 0.0, 0.5, 0.2125], ["Ga", 0.1667, 0.8333, 0.2125], ["Ga", 0.0, 0.0, 0.2125], ["Ga", 0.1667, 0.3333, 0.2125], ["Ga", 0.3333, 0.6667, 0.2125], ["Ga", 0.3333, 0.1667, 0.2125], ["Ga", 0.5, 0.5, 0.2125], ["Ga", 0.6667, 0.8333, 0.2125], ["Ga", 0.5, 0.0, 0.2125], ["Ga", 0.6667, 0.3333, 0.2125], ["Ga", 0.8333, 0.6667, 0.2125], ["Ga", 0.8333, 0.1667, 0.2125], ["N", 0.1667, 0.6667, 0.2256], ["N", 0.3333, 1.0, 0.2256], ["N", 0.1667, 0.1667, 0.2256], ["N", 0.3333, 0.5, 0.2256], ["N", 0.5, 0.8333, 0.2256], ["N", 0.5, 0.3333, 0.2256], ["N", 0.6667, 0.6667, 0.2256], ["N", 0.8333, 1.0, 0.2256], ["N", 0.6667, 0.1667, 0.2256], ["N", 0.8333, 0.5, 0.2256], ["N", 0.0, 0.8333, 0.2256], ["N", 1.0, 0.3333, 0.2256], ["H", 0.3333, 1.0, 0.2464], ["H", 0.1667, 0.1667, 0.2464], ["H", 0.3333, 0.5, 0.2464], ["H", 0.5, 0.8333, 0.2464], ["H", 0.6667, 0.6667, 0.2464], ["H", 0.6667, 0.1667, 0.2464], ["H", 0.8333, 0.5, 0.2464], ["H", 0.0, 0.8333, 0.2464], ["H", 1.0, 0.3333, 0.2464], ["O", 0.6461, 0.9902, 0.9255], ["Ge", 0.6524, 0.3348, 0.9275], ["Ge", 0.537, 0.6209, 0.6367], ["O", 0.0853, 0.2612, 0.8815], ["O", 0.0811, 0.2636, 0.7176], ["O", 0.6561, 0.3114, 0.9617], ["O", 0.1971, 0.6854, 0.7512], ["O", 0.2494, 0.2723, 0.83], ["O", 0.6885, 0.3803, 0.7993], ["O", 0.9794, 0.0107, 0.6111], ["O", 0.7713, 0.6718, 0.9628], ["O", 0.4244, 0.8969, 0.6225], ["Ge", 0.0272, 0.86, 0.7334], ["O", 0.6672, 0.0618, 0.6515], ["Ge", 0.0344, 0.1737, 0.6245], ["O", 0.5208, 0.5378, 0.9639], ["O", 0.2045, 0.0538, 0.9209], ["Ge", 0.5416, 0.5543, 0.8438], ["O", 0.214, 0.8282, 0.9629], ["Ge", 0.3104, 0.8511, 0.8909], ["B", 0.8938, 0.6119, 0.6271], ["O", 0.4343, 0.7581, 0.7552], ["O", 0.058, 0.0107, 0.9609], ["Ge", 0.5164, 0.0737, 0.7267], ["O", 0.3669, 0.9023, 0.73], ["Ge", 0.8077, 0.6638, 0.9277], ["O", 0.1766, 0.351, 0.9641], ["B", 0.5617, 0.7886, 0.745], ["Ge", 0.1313, 0.5785, 0.6333], ["Ge", 0.3665, 0.1494, 0.8995], ["O", 0.6043, 0.1546, 0.696], ["Ge", 0.7678, 0.6132, 0.6773], ["Ge", 0.7684, 0.136, 0.9083], ["O", 0.4433, 0.6404, 0.8429], ["O", 0.3639, 0.3617, 0.7325], ["B", 0.8114, 0.9124, 0.7592], ["O", 0.321, 0.1627, 0.7755], ["O", 0.968, 0.1659, 0.6577], ["O", 0.5658, 0.755, 0.7178], ["O", 0.1005, 0.0242, 0.7955], ["O", 0.1983, 0.7239, 0.6545], ["Ge", 0.2634, 0.0708, 0.6921], ["O", 0.3669, 0.1762, 0.6113], ["O", 0.9729, 0.5516, 0.6165], ["O", 0.7232, 0.4649, 0.6978], ["O", 0.6719, 0.6484, 0.8683], ["O", 0.6975, 0.7206, 0.9147], ["O", 0.8835, 0.0485, 0.7678], ["B", 0.3219, 0.2737, 0.8528], ["O", 0.799, 0.0161, 0.7017], ["O", 0.6598, 0.9984, 0.5985], ["O", 0.6463, 0.0283, 0.7346], ["B", 0.6426, 0.0212, 0.9531], ["O", 0.2797, 0.76, 0.9211], ["O", 0.9802, 0.6896, 0.7235], ["Ge", 0.0916, 0.1526, 0.8146], ["B", 0.3341, 0.782, 0.7448], ["O", 0.1588, 0.8544, 0.8794], ["O", 0.5289, 0.2907, 0.6584], ["Ge", 0.9534, 0.091, 0.8719], ["O", 0.1997, 0.5673, 0.6022], ["O", 0.8567, 0.2337, 0.7229], ["O", 0.359, 0.7725, 0.8657], ["Ge", 0.5165, 0.3185, 0.6237], ["O", 0.8772, 0.8521, 0.7462], ["B", 0.6306, 0.6677, 0.9626], ["O", 0.1861, 0.3083, 0.6118], ["B", 0.6118, 0.4466, 0.7947], ["O", 0.7704, 0.1062, 0.9647], ["O", 0.6084, 0.8079, 0.6601], ["O", 0.7034, 0.2487, 0.9043], ["O", 0.8085, 0.773, 0.6916], ["O", 0.5145, 0.9759, 0.9642], ["O", 0.3132, 0.1496, 0.9631], ["O", 0.1315, 0.4588, 0.6571], ["B", 0.27, 0.5042, 0.6631], ["O", 0.0048, 0.4859, 0.9615], ["O", 0.5251, 0.7289, 0.8882], ["O", 0.6705, 0.8333, 0.763], ["B", 0.0603, 0.3163, 0.9049], ["Ge", 0.8337, 0.2011, 0.6476], ["B", 0.1943, 0.0417, 0.7757], ["Ge", 0.1454, 0.4731, 0.949], ["O", 0.8264, 0.6559, 0.6111], ["O", 0.8962, 0.6229, 0.6552], ["O", 0.609, 0.5626, 0.6609], ["O", 0.446, 0.3889, 0.8588], ["O", 0.7674, 0.5033, 0.9158], ["O", 0.4859, 0.3, 0.9151], ["Ge", 0.6682, 0.3101, 0.6785], ["Ge", 0.0689, 0.905, 0.9016], ["O", 0.1653, 0.8673, 0.6115], ["O", 0.6685, 0.3368, 0.6097], ["O", 0.0172, 0.2383, 0.7968], ["O", 0.9534, 0.9544, 0.8902], ["O", 0.2546, 0.2157, 0.681], ["Ge", 0.5891, 0.9117, 0.6306], ["Ge", 0.031, 0.5772, 0.738], ["O", 0.9856, 0.7688, 0.9242], ["O", 0.7936, 0.1981, 0.7821], ["O", 0.2862, 0.6512, 0.9611], ["O", 0.0955, 0.9573, 0.7036], ["B", 0.4434, 0.7137, 0.8658], ["B", 0.2642, 0.7593, 0.9489], ["Ge", 0.2513, 0.3302, 0.7054], ["O", 0.8979, 0.4738, 0.7613], ["O", 0.317, 0.0028, 0.6659], ["B", 0.1892, 0.0731, 0.9516], ["O", 0.7906, 0.0765, 0.8762], ["O", 0.3884, 0.1394, 0.7203], ["O", 0.5861, 0.2287, 0.7514], ["B", 0.9972, 0.3211, 0.7184], ["O", 0.5828, 0.7558, 0.6119], ["O", 0.3144, 0.4848, 0.6877], ["B", 0.6315, 0.6988, 0.8901], ["Ge", 0.7498, 0.3216, 0.7723], ["O", 0.6391, 0.7913, 0.9659], ["O", 0.1615, 0.9362, 0.7575], ["O", 0.9008, 0.2286, 0.613], ["B", 0.7666, 0.0919, 0.7194], ["O", 0.5077, 0.477, 0.6126], ["O", 0.4261, 0.0318, 0.8945], ["O", 0.54, 0.4287, 0.771], ["O", 0.3664, 0.5814, 0.6437], ["O", 0.8249, 0.3377, 0.663], ["B", 0.8956, 0.1611, 0.782], ["Ge", 0.6924, 0.8393, 0.6928], ["Ge", 0.275, 0.8878, 0.6383], ["O", 0.6141, 0.5393, 0.8138], ["O", 0.9423, 0.2397, 0.9202], ["Ge", 0.4369, 0.2777, 0.751], ["O", 0.2783, 0.1598, 0.8701], ["O", 0.1569, 0.448, 0.9136], ["O", 0.9648, 0.0509, 0.8383], ["O", 0.0495, 0.4623, 0.7163]]}, "definitions": "The barrier for holes is the channel's valence edge less the insulator's, and that for electrons is the insulator's conduction edge less the channel's. By our own rule, the glass's valence edge passes over one filled level for every 20 anions, which in oxides usually puts it 0.2 to 0.7 eV under the highest, and with nitrogen can put it further. Its conduction edge passes over up to as many empty levels that are spread over fewer than ten atoms.", "run_times": ["r²SCAN and HSE06 on the channel's crystal (4 atoms): 11 s on 16 vCPUs (Intel Xeon).", "melt, quench and vibrations of the glass with PET-MAD, 6 runs (126 atoms): 2,141 to 2,274 s each on 4 vCPUs (AMD EPYC).", "r²SCAN relaxation of the glass in the DFT code, 6 runs (126 atoms): 242 to 1,157 s each on 16 vCPUs (AMD EPYC, Intel Xeon).", "levels of the glass in the DFT code, once with HSE06 and twice with dielectric-dependent PBE0, 6 runs (126 atoms): 483 to 1,275 s each on 16 vCPUs (AMD EPYC, Intel Xeon).", "melt and quench of the insulator on the channel with PET-MAD, 10 runs (303 atoms): 736 to 1,977 s each on 16 vCPUs (AMD EPYC, Intel Xeon).", "r²SCAN relaxation of the stack in the DFT code, 10 runs (393 atoms): 445 to 1,421 s each on 16 vCPUs (AMD EPYC, Intel Xeon)."]}